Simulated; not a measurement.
{"material": "amorphous Nb₀.₆P₀.₄O₂.₅ on 4H-SiC", "family": "amorphous insulators on GaN and silicon carbide", "design": {"channel": "4H-SiC", "host": "Nb", "guest": "P", "share": 0.4, "nitrogen": 0}, "what": "one cell of amorphous Nb₀.₆P₀.₄O₂.₅", "formula": "Nb18O75P12", "method": "Quenched from the melt with the learned potential PET-MAD, which also gave the vibrations, and relaxed with its cell in r²SCAN (our DFT code). The gap with vibrations is from one snapshot, so its difference from the gap at rest is noisy. A gap is at Γ. It passes over one filled level for every 20 anions, and up to as many empty ones that are spread over fewer than ten atoms. Our DFT code is version 0.2.0, and VASP is version 6.6.1, in our patched build r10. PET-MAD gives forces in two ways, as the gradient of its energy and by a quicker direct prediction, which needn't agree with it. This cell was quenched with the gradient, and the glasses in the method's own check against measurements with the direct forces. The optical permittivity is from r²SCAN in VASP.", "check_against_measurements": {"summary": "Barriers for holes were compared with 18 photoemission values from three groups, mostly of simple oxides on GaN. A change of insulator within one group's values was 0.63 eV off, against 1.03 eV for predicting no change, but among the metal oxides alone it was hardly better than predicting no change. Barriers for electrons failed the same check (1.6 eV off, no better than no change), and oxynitrides, the interface's own dipole and the other properties are unchecked.", "properties": {"barrier for holes": {"bar": "missed, with an error in a change of 0.63 eV, where 0.5 was allowed and predicting no change gives 1.03", "least_change_taken_as_resolved": "0.65 eV"}}, "failed": {"barrier for electrons": "an error in a change of 1.63 eV, against a bar of 0.50 and 1.60 for predicting no change"}}, "known_limit": "Against 12 measured cases on GaN and SiC, ten of this method's conduction edges were within about 0.8 eV, as often high as low. MgO's was about 3 eV too low, and that of an oxide of Al and Ti 1.5 eV too high. So a change in the barrier for electrons between insulators was no better than predicting none.", "caveats": ["By our own rule, a cell is partly crystallised if its cations' strongest Bragg peak is over half a perfect crystal's. Glassy ones have 0.15 to 0.4 of it, and some lie between.", "The hybrid's gaps of these glasses can miss those of real films by about 2 eV either way. Silica's is 9.9 eV against a measured 8.9 (Afanas'ev and Stesmans, 2000), and MgO's barriers on GaN are 2.3 eV for holes and 0.1 for electrons, against a measured 1.2 and 2.8 (Supardan and colleagues, 2019)."], "quench_ps": 13.8, "partly_crystallised": false, "density_g_cm3": 2.998, "optical_permittivity_zz": 3.069, "gap_ev": {"r2scan": 3.633, "hse06": 4.707, "dielectric_dependent_pbe0": 6.183, "dielectric_dependent_pbe0_with_vibrations": 5.617}, "cations": {"Nb": {"anions_around": 5.278, "median_bond_angstrom": 1.984}, "P": {"anions_around": 4.0, "median_bond_angstrom": 1.528}}, "largest_force_left_ev_angstrom": 0.05, "structure_from_learned_potential": {"lattice_angstrom": [[12.269, 0.0, 0.0], [0.0, 12.269, 0.0], [0.0, 0.0, 12.269]], "sites_fractional": [["O", 0.067, 0.9939, 0.8693], ["O", 0.0855, 0.1641, 0.5781], ["O", 0.8879, 0.3128, 0.9448], ["O", 0.1894, 0.4198, 0.9343], ["O", 0.9063, 0.1807, 0.4855], ["O", 0.7242, 0.9722, 0.6169], ["Nb", 0.4449, 0.5328, 0.3037], ["Nb", 0.908, 0.3224, 0.4006], ["P", 0.1494, 0.4712, 0.8243], ["Nb", 0.0415, 0.3599, 0.9837], ["Nb", 0.0183, 0.8363, 0.8784], ["Nb", 0.1903, 0.6976, 0.6646], ["P", 0.6521, 0.0382, 0.2914], ["O", 0.7612, 0.3266, 0.3775], ["O", 0.7132, 0.6744, 0.7294], ["O", 0.1954, 0.5807, 0.79], ["Nb", 0.4954, 0.1386, 0.4984], ["O", 0.6708, 0.1471, 0.2366], ["O", 0.7447, 0.5814, 0.5478], ["P", 0.9707, 0.1061, 0.5654], ["O", 0.3074, 0.5065, 0.3956], ["O", 0.0491, 0.1972, 0.8924], ["O", 0.3166, 0.753, 0.6622], ["Nb", 0.0571, 0.1528, 0.1956], ["O", 0.3905, 0.4446, 0.1746], ["O", 0.5555, 0.387, 0.806], ["O", 0.7609, 0.5931, 0.3377], ["O", 0.8254, 0.9091, 0.1591], ["O", 0.4251, 0.0832, 0.1059], ["O", 0.4145, 0.0046, 0.8995], ["O", 0.5491, 0.2482, 0.3832], ["Nb", 0.879, 0.194, 0.8129], ["O", 0.0965, 0.2737, 0.0951], ["P", 0.5808, 0.4513, 0.9085], ["O", 0.9185, 0.8666, 0.3421], ["O", 0.6837, 0.9731, 0.986], ["O", 0.7444, 0.5508, 0.1291], ["O", 0.6955, 0.7367, 0.2065], ["Nb", 0.9727, 0.8275, 0.4975], ["O", 0.4533, 0.6575, 0.2461], ["O", 0.9455, 0.6686, 0.4294], ["O", 0.7256, 0.7479, 0.9968], ["O", 0.5807, 0.0405, 0.3909], ["P", 0.508, 0.5011, 0.5546], ["O", 0.9984, 0.3809, 0.517], ["O", 0.4986, 0.9936, 0.5742], ["O", 0.4802, 0.4431, 0.9922], ["Nb", 0.6663, 0.8633, 0.0888], ["O", 0.1763, 0.1218, 0.2567], ["O", 0.5575, 0.5825, 0.6417], ["Nb", 0.5525, 0.9465, 0.8955], ["O", 0.9164, 0.1023, 0.6769], ["O", 0.6092, 0.5694, 0.8936], ["P", 0.8925, 0.5965, 0.3481], ["O", 0.6288, 0.7573, 0.5662], ["O", 0.582, 0.451, 0.2829], ["O", 0.1964, 0.5711, 0.5578], ["O", 0.5355, 0.3042, 0.1385], ["O", 0.219, 0.1065, 0.9529], ["O", 0.5191, 0.2033, 0.644], ["Nb", 0.0892, 0.3173, 0.6197], ["O", 0.9641, 0.4489, 0.0769], ["O", 0.3523, 0.2912, 0.0468], ["O", 0.1067, 0.7785, 0.5519], ["O", 0.8949, 0.6522, 0.2272], ["O", 0.8258, 0.5416, 0.927], ["P", 0.2747, 0.4846, 0.5139], ["P", 0.7635, 0.6369, 0.2135], ["P", 0.8687, 0.9506, 0.266], ["O", 0.3803, 0.4965, 0.5892], ["O", 0.6117, 0.9514, 0.2125], ["O", 0.6032, 0.0659, 0.7996], ["Nb", 0.8086, 0.4161, 0.0461], ["O", 0.9808, 0.3002, 0.7158], ["O", 0.532, 0.8453, 0.0226], ["Nb", 0.5816, 0.2179, 0.7798], ["O", 0.8812, 0.8058, 0.5978], ["Nb", 0.763, 0.6632, 0.8784], ["O", 0.9485, 0.0455, 0.2521], ["O", 0.5728, 0.8509, 0.7808], ["O", 0.0265, 0.4683, 0.8474], ["Nb", 0.6051, 0.9024, 0.6316], ["O", 0.9826, 0.2658, 0.287], ["O", 0.7657, 0.3363, 0.1614], ["Nb", 0.3752, 0.1359, 0.988], ["O", 0.2245, 0.3726, 0.526], ["O", 0.1793, 0.3887, 0.7324], ["O", 0.6731, 0.3896, 0.9687], ["O", 0.1114, 0.7816, 0.7733], ["O", 0.5063, 0.5684, 0.4489], ["O", 0.3606, 0.147, 0.4725], ["P", 0.0959, 0.0903, 0.943], ["O", 0.8581, 0.0803, 0.8899], ["O", 0.8843, 0.7605, 0.8507], ["O", 0.9894, 0.9934, 0.518], ["P", 0.4392, 0.3673, 0.0904], ["P", 0.6706, 0.6467, 0.6138], ["Nb", 0.633, 0.3083, 0.2753], ["O", 0.5565, 0.3931, 0.5515], ["O", 0.4876, 0.2083, 0.9013], ["O", 0.7683, 0.9982, 0.3351], ["O", 0.0477, 0.0676, 0.0558], ["O", 0.9315, 0.4802, 0.3451], ["O", 0.7366, 0.244, 0.7777], ["O", 0.063, 0.7884, 0.0003]]}, "structure_after_r2scan": {"lattice_angstrom": [[12.207, -0.191, 0.079], [-0.191, 11.879, 0.317], [0.079, 0.317, 12.404]], "sites_fractional": [["O", 0.0652, 0.9883, 0.8752], ["O", 0.0866, 0.166, 0.5815], ["O", 0.887, 0.3158, 0.9351], ["O", 0.1978, 0.4138, 0.9264], ["O", 0.9049, 0.1788, 0.4926], ["O", 0.719, 0.0197, 0.6042], ["Nb", 0.4538, 0.5319, 0.2892], ["Nb", 0.9214, 0.32, 0.3973], ["P", 0.163, 0.4727, 0.817], ["Nb", 0.0443, 0.3584, 0.9755], ["Nb", 0.009, 0.829, 0.8668], ["Nb", 0.2006, 0.7094, 0.6604], ["P", 0.6304, 0.026, 0.3016], ["O", 0.7779, 0.3221, 0.3576], ["O", 0.7141, 0.66, 0.7241], ["O", 0.2185, 0.5851, 0.7849], ["Nb", 0.4925, 0.1454, 0.5033], ["O", 0.6561, 0.1369, 0.2386], ["O", 0.7346, 0.6421, 0.5227], ["P", 0.9707, 0.1031, 0.5722], ["O", 0.3178, 0.514, 0.3858], ["O", 0.0477, 0.1951, 0.897], ["O", 0.3168, 0.7894, 0.6679], ["Nb", 0.0528, 0.1441, 0.1961], ["O", 0.3889, 0.4319, 0.1758], ["O", 0.5495, 0.392, 0.8061], ["O", 0.7782, 0.5681, 0.3364], ["O", 0.8071, 0.9082, 0.1744], ["O", 0.4247, 0.0565, 0.1058], ["O", 0.4065, 0.9892, 0.9013], ["O", 0.5603, 0.2546, 0.388], ["Nb", 0.8762, 0.1923, 0.8124], ["O", 0.0931, 0.2703, 0.0924], ["P", 0.5728, 0.4523, 0.9093], ["O", 0.9066, 0.8683, 0.3526], ["O", 0.6649, 0.9791, 0.0064], ["O", 0.7625, 0.5494, 0.1276], ["O", 0.6915, 0.7185, 0.219], ["Nb", 0.9743, 0.8222, 0.4999], ["O", 0.4595, 0.6593, 0.222], ["O", 0.9544, 0.6623, 0.4293], ["O", 0.7191, 0.7527, 0.0076], ["O", 0.5543, 0.0339, 0.3966], ["P", 0.5305, 0.5057, 0.539], ["O", 0.9977, 0.3872, 0.5175], ["O", 0.4891, 0.0044, 0.5957], ["O", 0.4716, 0.4335, 0.991], ["Nb", 0.6548, 0.8519, 0.1062], ["O", 0.1689, 0.0915, 0.2478], ["O", 0.5514, 0.6015, 0.621], ["Nb", 0.5476, 0.9344, 0.9134], ["O", 0.9183, 0.0944, 0.6846], ["O", 0.5936, 0.5777, 0.8964], ["P", 0.909, 0.5938, 0.343], ["O", 0.6226, 0.7978, 0.5991], ["O", 0.5913, 0.4525, 0.2627], ["O", 0.2351, 0.5852, 0.5568], ["O", 0.5343, 0.2927, 0.1397], ["O", 0.2126, 0.0973, 0.9658], ["O", 0.5144, 0.2166, 0.6472], ["Nb", 0.0913, 0.3226, 0.6176], ["O", 0.9678, 0.4524, 0.0609], ["O", 0.3491, 0.2724, 0.055], ["O", 0.1141, 0.7806, 0.5431], ["O", 0.9015, 0.6647, 0.2282], ["O", 0.8135, 0.5583, 0.9213], ["P", 0.2919, 0.4885, 0.5058], ["P", 0.7722, 0.6274, 0.2174], ["P", 0.8486, 0.9519, 0.2788], ["O", 0.4035, 0.4693, 0.5678], ["O", 0.5924, 0.9326, 0.2299], ["O", 0.5925, 0.0549, 0.7897], ["Nb", 0.811, 0.4206, 0.0319], ["O", 0.9844, 0.3002, 0.7182], ["O", 0.5213, 0.8278, 0.0372], ["Nb", 0.5772, 0.2227, 0.779], ["O", 0.8915, 0.7957, 0.609], ["Nb", 0.7411, 0.6816, 0.8753], ["O", 0.9221, 0.0573, 0.2572], ["O", 0.6033, 0.8397, 0.8136], ["O", 0.0389, 0.4747, 0.8385], ["Nb", 0.61, 0.9442, 0.6634], ["O", 0.0092, 0.2613, 0.2988], ["O", 0.7669, 0.3291, 0.1463], ["Nb", 0.3722, 0.1174, 0.9918], ["O", 0.2238, 0.3798, 0.5203], ["O", 0.1873, 0.3915, 0.7261], ["O", 0.6676, 0.3915, 0.9649], ["O", 0.0988, 0.7715, 0.7621], ["O", 0.523, 0.5679, 0.4277], ["O", 0.3587, 0.1617, 0.4761], ["P", 0.0891, 0.0829, 0.951], ["O", 0.8529, 0.0723, 0.8922], ["O", 0.8603, 0.786, 0.8418], ["O", 0.9916, 0.9911, 0.5241], ["P", 0.4357, 0.3536, 0.0945], ["P", 0.6652, 0.6773, 0.6104], ["Nb", 0.6414, 0.3053, 0.2676], ["O", 0.6014, 0.4098, 0.5515], ["O", 0.4898, 0.1961, 0.9044], ["O", 0.7462, 0.9878, 0.3491], ["O", 0.0324, 0.0574, 0.0604], ["O", 0.9599, 0.4812, 0.3313], ["O", 0.7334, 0.2416, 0.7778], ["O", 0.0408, 0.7614, 0.9856]]}, "run_times": ["r²SCAN and HSE06 on the channel's crystal in our DFT code (8 atoms): 8 s on 16 vCPUs (Intel Xeon).", "melt and quench of the insulator on the channel with PET-MAD, 10 runs (278 atoms): 861 to 1,736 s each on 16 vCPUs (AMD EPYC, Intel Xeon).", "r²SCAN relaxation of the stack in our DFT code, 10 runs (374 atoms): 336 to 1,596 s each on 16 vCPUs (AMD EPYC, Intel Xeon).", "melt, quench and vibrations of the glass with PET-MAD, on its energy's gradient, 6 runs (105 atoms): 3,586 to 3,912 s each on 4 vCPUs (AMD EPYC).", "r²SCAN relaxation of the glass in our DFT code, 6 runs (105 atoms): 313 to 820 s each on 16 vCPUs (AMD EPYC, Intel Xeon).", "levels of the glass in our DFT code, once with HSE06 and twice with dielectric-dependent PBE0, 6 runs (105 atoms): 269 to 720 s each on 16 vCPUs (AMD EPYC, Intel Xeon)."]}